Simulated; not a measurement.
{"material": "amorphous Al₀.₆Hf₀.₄O₁.₇ on GaN", "family": "amorphous insulators on GaN and silicon carbide", "design": {"channel": "GaN", "host": "Al", "guest": "Hf", "share": 0.4, "nitrogen": 0}, "what": "one cell of amorphous Al₀.₆Hf₀.₄O₁.₇", "formula": "Al24Hf16O68", "method": "Quenched from the melt with the learned potential PET-MAD, which also gave the vibrations, and relaxed with its cell in r²SCAN (our DFT code). The gap with vibrations is from one snapshot, so its difference from the gap at rest is noisy. A gap is at Γ. It passes over one filled level for every 20 anions, and up to as many empty ones that are spread over fewer than ten atoms. The optical permittivity is from r²SCAN in VASP.", "check_against_measurements": {"summary": "Barriers for holes were compared with 18 photoemission values from three groups, mostly of simple oxides on GaN. A change of insulator within one group's values was 0.63 eV off, against 1.03 eV for predicting no change, but among the metal oxides alone it was hardly better than predicting no change. Barriers for electrons failed the same check (1.6 eV off, no better than no change), and oxynitrides, the interface's own dipole and the other properties are unchecked.", "properties": {"barrier for holes": {"bar": "missed, with an error in a change of 0.63 eV, where 0.5 was allowed and predicting no change gives 1.03", "least_change_taken_as_resolved": "0.65 eV"}}, "failed": {"barrier for electrons": "an error in a change of 1.63 eV, against a bar of 0.50 and 1.60 for predicting no change"}}, "known_limit": "Against 12 measured cases on GaN and SiC, ten of this method's conduction edges were within about 0.8 eV, as often high as low. MgO's was about 3 eV too low, and that of an oxide of Al and Ti 1.5 eV too high. So a change in the barrier for electrons between insulators was no better than predicting none.", "caveats": ["By our own rule, a cell is partly crystallised if its cations' strongest Bragg peak is over half a perfect crystal's. Glassy ones have 0.15 to 0.4 of it, and some lie between.", "The hybrid's gaps of these glasses can miss those of real films by about 2 eV either way. Silica's is 9.9 eV against a measured 8.9 (Afanas'ev and Stesmans, 2000), and MgO's barriers on GaN are 2.3 eV for holes and 0.1 for electrons, against a measured 1.2 and 2.8 (Supardan and colleagues, 2019)."], "quench_ps": 14.7, "partly_crystallised": false, "density_g_cm3": 5.698, "optical_permittivity_zz": 3.245, "gap_ev": {"r2scan": 4.685, "hse06": 5.768, "dielectric_dependent_pbe0": 7.088, "dielectric_dependent_pbe0_with_vibrations": 6.924}, "cations": {"Al": {"anions_around": 4.375, "median_bond_angstrom": 1.788}, "Hf": {"anions_around": 6.438, "median_bond_angstrom": 2.119}}, "largest_force_left_ev_angstrom": 0.022, "structure_from_learned_potential": {"lattice_angstrom": [[11.022, 0.0, 0.0], [0.0, 11.022, 0.0], [0.0, 0.0, 11.022]], "sites_fractional": [["Hf", 0.5353, 0.8855, 0.5279], ["O", 0.7595, 0.5941, 0.4411], ["O", 0.01, 0.3561, 0.756], ["Hf", 0.9408, 0.6271, 0.4694], ["Al", 0.2033, 0.206, 0.6892], ["Hf", 0.3971, 0.5771, 0.9457], ["O", 0.8166, 0.5186, 0.8099], ["Al", 0.0658, 0.4712, 0.2785], ["Al", 0.3741, 0.6693, 0.5614], ["O", 0.5688, 0.8494, 0.3625], ["Al", 0.7793, 0.3956, 0.55], ["O", 0.3501, 0.6395, 0.3986], ["O", 0.151, 0.8486, 0.6854], ["Al", 0.5503, 0.923, 0.2285], ["Al", 0.779, 0.0852, 0.5987], ["Al", 0.7229, 0.0881, 0.0906], ["Hf", 0.2847, 0.6523, 0.2278], ["O", 0.9451, 0.6082, 0.9952], ["Al", 0.2634, 0.048, 0.8561], ["O", 0.0164, 0.0351, 0.3232], ["O", 0.2246, 0.6213, 0.6011], ["O", 0.5859, 0.1229, 0.0044], ["O", 0.2827, 0.0601, 0.696], ["Hf", 0.0352, 0.4737, 0.8972], ["O", 0.9432, 0.7307, 0.6182], ["O", 0.6702, 0.9575, 0.6216], ["Al", 0.0289, 0.0832, 0.4872], ["O", 0.0196, 0.2366, 0.4279], ["O", 0.9088, 0.3536, 0.9734], ["O", 0.5389, 0.3319, 0.1397], ["O", 0.4236, 0.403, 0.3928], ["O", 0.1971, 0.3384, 0.5964], ["O", 0.9299, 0.8816, 0.807], ["O", 0.1121, 0.0605, 0.109], ["Hf", 0.0938, 0.1866, 0.2449], ["O", 0.9177, 0.5519, 0.2784], ["O", 0.5512, 0.5683, 0.815], ["O", 0.7764, 0.0924, 0.7652], ["O", 0.0592, 0.6263, 0.7979], ["Al", 0.1885, 0.6976, 0.7348], ["O", 0.3613, 0.0128, 0.9769], ["O", 0.0649, 0.1574, 0.6326], ["O", 0.3159, 0.674, 0.8285], ["Hf", 0.6613, 0.2066, 0.3206], ["Al", 0.0856, 0.8899, 0.346], ["O", 0.7634, 0.7713, 0.9358], ["O", 0.993, 0.1376, 0.8858], ["Hf", 0.2388, 0.9104, 0.0915], ["O", 0.8312, 0.259, 0.6251], ["Al", 0.7532, 0.5788, 0.2769], ["O", 0.5659, 0.6113, 0.0396], ["O", 0.1431, 0.9563, 0.4849], ["Al", 0.6698, 0.4581, 0.8065], ["O", 0.7271, 0.7445, 0.7177], ["O", 0.1648, 0.9376, 0.9118], ["Hf", 0.8797, 0.6862, 0.8173], ["O", 0.3928, 0.0011, 0.4847], ["O", 0.7718, 0.7101, 0.1772], ["O", 0.9159, 0.9942, 0.5687], ["O", 0.3964, 0.9726, 0.2136], ["O", 0.0443, 0.8394, 0.0859], ["O", 0.928, 0.4499, 0.5417], ["Al", 0.5635, 0.4945, 0.1525], ["O", 0.3243, 0.7382, 0.0702], ["O", 0.6588, 0.0388, 0.2256], ["O", 0.1216, 0.5925, 0.18], ["O", 0.239, 0.2117, 0.848], ["O", 0.6654, 0.4799, 0.6369], ["Al", 0.5134, 0.9787, 0.9772], ["Al", 0.6171, 0.639, 0.6857], ["Al", 0.8538, 0.3586, 0.1231], ["Hf", 0.5566, 0.5095, 0.4577], ["O", 0.5739, 0.8661, 0.0808], ["O", 0.5561, 0.9208, 0.8414], ["Al", 0.2802, 0.3203, 0.9571], ["Hf", 0.261, 0.4683, 0.4858], ["O", 0.9828, 0.769, 0.3467], ["Al", 0.2641, 0.936, 0.5919], ["O", 0.8087, 0.9999, 0.9964], ["Al", 0.9949, 0.8791, 0.6551], ["O", 0.2573, 0.2654, 0.1016], ["O", 0.5463, 0.6915, 0.5541], ["O", 0.4197, 0.5124, 0.5855], ["Al", 0.5566, 0.2814, 0.9841], ["Hf", 0.8715, 0.2454, 0.8209], ["O", 0.7356, 0.4617, 0.1593], ["Al", 0.6685, 0.7351, 0.0553], ["O", 0.6789, 0.365, 0.4262], ["O", 0.6761, 0.3203, 0.8819], ["O", 0.3759, 0.8211, 0.6101], ["O", 0.432, 0.3691, 0.9284], ["O", 0.4827, 0.1825, 0.319], ["O", 0.7186, 0.1212, 0.456], ["O", 0.0999, 0.5438, 0.4225], ["Hf", 0.9612, 0.6965, 0.1544], ["O", 0.2101, 0.396, 0.3078], ["O", 0.5863, 0.5731, 0.2891], ["O", 0.2126, 0.4637, 0.9372], ["Al", 0.015, 0.313, 0.5818], ["Hf", 0.9926, 0.9821, 0.9677], ["Al", 0.3748, 0.0658, 0.3429], ["O", 0.7809, 0.2195, 0.1622], ["O", 0.9983, 0.3442, 0.1979], ["O", 0.2554, 0.1649, 0.3202], ["Hf", 0.7259, 0.9174, 0.8041], ["O", 0.2094, 0.8307, 0.2619], ["O", 0.3861, 0.5093, 0.1486], ["Hf", 0.3643, 0.3169, 0.2398]]}, "structure_after_r2scan": {"lattice_angstrom": [[10.95, 0.137, -0.063], [0.137, 10.994, -0.079], [-0.063, -0.079, 11.118]], "sites_fractional": [["Hf", 0.5351, 0.8844, 0.5279], ["O", 0.7577, 0.5963, 0.4368], ["O", 0.0131, 0.3543, 0.7555], ["Hf", 0.938, 0.6267, 0.4679], ["Al", 0.2049, 0.2058, 0.6911], ["Hf", 0.3951, 0.5805, 0.9451], ["O", 0.8196, 0.5163, 0.8115], ["Al", 0.067, 0.4715, 0.2779], ["Al", 0.3711, 0.6688, 0.5595], ["O", 0.5732, 0.8543, 0.3637], ["Al", 0.7801, 0.393, 0.5507], ["O", 0.3469, 0.6389, 0.3982], ["O", 0.1466, 0.8477, 0.6835], ["Al", 0.5547, 0.9231, 0.2283], ["Al", 0.7768, 0.0859, 0.5999], ["Al", 0.7238, 0.0892, 0.0896], ["Hf", 0.2859, 0.6525, 0.2269], ["O", 0.9458, 0.6096, 0.9962], ["Al", 0.2593, 0.0492, 0.861], ["O", 0.0111, 0.0335, 0.3264], ["O", 0.2229, 0.6205, 0.5994], ["O", 0.5855, 0.1251, 0.0047], ["O", 0.2804, 0.0561, 0.7021], ["Hf", 0.0342, 0.4743, 0.8962], ["O", 0.9377, 0.7293, 0.6175], ["O", 0.6689, 0.96, 0.6217], ["Al", 0.0273, 0.0816, 0.4901], ["O", 0.0195, 0.2354, 0.4307], ["O", 0.9137, 0.3515, 0.9738], ["O", 0.5426, 0.3308, 0.1409], ["O", 0.4266, 0.4034, 0.3892], ["O", 0.2006, 0.3357, 0.5953], ["O", 0.9264, 0.8794, 0.8073], ["O", 0.1078, 0.061, 0.1127], ["Hf", 0.0872, 0.1838, 0.253], ["O", 0.9176, 0.554, 0.2769], ["O", 0.5514, 0.5697, 0.8139], ["O", 0.7755, 0.0953, 0.7645], ["O", 0.0574, 0.6252, 0.7973], ["Al", 0.1843, 0.696, 0.7332], ["O", 0.3583, 0.0162, 0.9829], ["O", 0.0665, 0.1582, 0.6325], ["O", 0.3124, 0.6755, 0.8272], ["Hf", 0.6639, 0.2046, 0.3204], ["Al", 0.0853, 0.8886, 0.3474], ["O", 0.7605, 0.7735, 0.9358], ["O", 0.9989, 0.1323, 0.8822], ["Hf", 0.2406, 0.9116, 0.094], ["O", 0.8313, 0.2579, 0.6257], ["Al", 0.7518, 0.5812, 0.2741], ["O", 0.565, 0.6117, 0.0392], ["O", 0.1462, 0.9573, 0.4832], ["Al", 0.6718, 0.4581, 0.8065], ["O", 0.721, 0.7448, 0.7188], ["O", 0.1662, 0.9346, 0.9147], ["Hf", 0.8756, 0.6864, 0.8174], ["O", 0.3935, 0.0039, 0.4892], ["O", 0.7692, 0.7123, 0.1764], ["O", 0.9164, 0.9945, 0.571], ["O", 0.3976, 0.9701, 0.2173], ["O", 0.0416, 0.8392, 0.0871], ["O", 0.9267, 0.4501, 0.5439], ["Al", 0.562, 0.4947, 0.1507], ["O", 0.3234, 0.7371, 0.0698], ["O", 0.6635, 0.0373, 0.2223], ["O", 0.1223, 0.592, 0.1833], ["O", 0.2416, 0.2148, 0.848], ["O", 0.6674, 0.4799, 0.637], ["Al", 0.5116, 0.9824, 0.9787], ["Al", 0.6133, 0.6378, 0.6849], ["Al", 0.8545, 0.3571, 0.1211], ["Hf", 0.5581, 0.5116, 0.4532], ["O", 0.5721, 0.8676, 0.0794], ["O", 0.5522, 0.9282, 0.8411], ["Al", 0.2857, 0.3241, 0.9553], ["Hf", 0.2627, 0.4644, 0.4846], ["O", 0.9842, 0.7684, 0.3483], ["Al", 0.261, 0.9352, 0.5956], ["O", 0.8075, 0.0023, 0.9908], ["Al", 0.9888, 0.8761, 0.6567], ["O", 0.2705, 0.2642, 0.0951], ["O", 0.5458, 0.6905, 0.5513], ["O", 0.422, 0.5124, 0.5825], ["Al", 0.5602, 0.284, 0.9843], ["Hf", 0.8766, 0.2438, 0.8197], ["O", 0.7361, 0.4632, 0.1565], ["Al", 0.667, 0.7348, 0.0525], ["O", 0.6824, 0.3649, 0.424], ["O", 0.6795, 0.3216, 0.8836], ["O", 0.3747, 0.8204, 0.6082], ["O", 0.4359, 0.3739, 0.9274], ["O", 0.485, 0.1782, 0.321], ["O", 0.721, 0.1212, 0.4558], ["O", 0.0976, 0.5381, 0.4242], ["Hf", 0.9602, 0.698, 0.1552], ["O", 0.2111, 0.3925, 0.3066], ["O", 0.5841, 0.5746, 0.2865], ["O", 0.2128, 0.4669, 0.9378], ["Al", 0.0179, 0.3145, 0.5834], ["Hf", 0.9925, 0.9798, 0.9686], ["Al", 0.3761, 0.0641, 0.3468], ["O", 0.785, 0.2184, 0.1618], ["O", 0.9977, 0.3438, 0.2003], ["O", 0.255, 0.1625, 0.3163], ["Hf", 0.7223, 0.9221, 0.8041], ["O", 0.2095, 0.8319, 0.2611], ["O", 0.3865, 0.5095, 0.1472], ["Hf", 0.3664, 0.3124, 0.2378]]}, "run_times": ["r²SCAN and HSE06 on the channel's crystal in our DFT code (4 atoms): 11 s on 16 vCPUs (Intel Xeon).", "melt, quench and vibrations of the glass with PET-MAD, 6 runs (108 atoms): 1,012 to 2,528 s each on 4 vCPUs (AMD EPYC, Intel Xeon).", "r²SCAN relaxation of the glass in our DFT code, 6 runs (108 atoms): 90 to 277 s each on 16 vCPUs (AMD EPYC, Intel Xeon).", "levels of the glass in our DFT code, once with HSE06 and twice with dielectric-dependent PBE0, 6 runs (108 atoms): 257 to 540 s each on 16 vCPUs (AMD EPYC, Intel Xeon).", "melt and quench of the insulator on the channel with PET-MAD, 10 runs (293 atoms): 744 to 1,775 s each on 16 vCPUs (AMD EPYC, Intel Xeon).", "r²SCAN relaxation of the stack in our DFT code, 10 runs (383 atoms): 344 to 1,208 s each on 16 vCPUs (AMD EPYC, Intel Xeon)."]}